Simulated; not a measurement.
{"formula": "AgZnF5", "space_group": "P-1", "property": "band gap under pressure", "method": {"name": "r²SCAN, from cells of slightly less and more volume with the shape and atoms relaxed, at 0 K", "program": "dft", "known_error": "In our tests of r²SCAN on nine mostly stiff crystals without moments, the gap's dE/d ln V was on average 1.0 eV from the measured one and its dE/dP 7 meV per GPa, though a soft crystal's error per GPa can be many times that."}, "caution": "Some of these results are doubtful; see the notes after them.", "values": {"gap_slope_with_pressure_meV_per_GPa": 133, "gap_slope_with_log_volume_eV": -2.13, "least_direct_gap_slope_with_log_volume_eV": -0.94, "hydrostatic_bulk_modulus_GPa": 16.0}, "structure": {"cell": {"a": 4.938, "b": 5.508, "c": 7.751, "alpha": 106.12, "beta": 96.92, "gamma": 106.18}, "sites": [["Ag", "1a", 0, 0, 0], ["Ag", "1g", 0, 0.5, 0.5], ["Zn", "2i", 0.4619, 0.2866, 0.7805], ["F", "2i", 0.1411, 0.9766, 0.7017], ["F", "2i", 0.2227, 0.5086, 0.7252], ["F", "2i", 0.307, 0.9038, 0.1156], ["F", "2i", 0.2788, 0.3635, 0.0364], ["F", "2i", 0.3525, 0.6646, 0.4246]], "relaxed_in": "r²SCAN", "starting_structure": "a calculated one from the Materials Project"}, "ground_state": {"method": "r²SCAN", "program": "dft", "energy_above_hull_meV_per_atom": 67, "band_gap_eV": 0.31, "magnetic_order": "none"}, "notes_on_the_results": {"notes": ["With 1% less and more volume (steps of 0.01 in ln V), and the shape and atoms relaxed, the pressure changes by +0.16 and −0.16 GPa, which is a bulk modulus of 16.0 GPa. Each 1% of volume changes a by 0.75%, b by 0.24% and c by −0.04%, and the angles too.", "The r²SCAN gap changes by +22 meV when squeezed and by −21 meV when stretched, so dE/d ln V is −2.13 eV and dE/dP is 133.1 meV per GPa.", "The least direct gap changes by +10 meV when squeezed and by −9 meV when stretched, so its dE/d ln V is −0.94 eV and its dE/dP is 58.6 meV per GPa.", "Its elastic constants give a hydrostatic bulk modulus of 17.2 GPa instead, so the modulus and any slopes are rough.", "A slope of under 1 eV in the volume is within the method's error, so even its sign is unsure.", "The remaining notes are on the crystal's structure and ground state.", "The crystal's relaxation moved far from the starting structure.", "In r²SCAN, a gap as narrow as this crystal's is often half the real one, or less."]}, "run_times": {"this_property": ["r²SCAN relaxation in a fixed cell, 9 runs (14 atoms, 216 k-points): from 16 s (2 steps) to 34 s (6 steps) on 16 vCPUs, summing to 3.9 min.", "r²SCAN single point with band energies, 3 runs (14 atoms, bands at 112 k-points): from 10 s (120 k-points) to 14 s (140 k-points) on 16 vCPUs (AMD EPYC), summing to 36 s.", "Together these used 72 vCPU-minutes."]}}